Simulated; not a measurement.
{"formula": "Mg3V2O8", "space_group": "Cmce", "property": "vacancy", "of": {"defect": "V vacancy", "charge": 0}, "method": {"name": "r²SCAN supercell, relaxed in a fixed cell", "program": "dft", "known_error": "In 25 pure metals the vacancy's energy was 0.3 eV from the measured one on average and up to 1.1 eV off, and five vacancies other than O's in compounds with a gap were 0.2 to 1.1 eV too low; no alloy or metallic compound was checked, and of magnetic compounds only two oxides, whose O vacancies were 0.3 and 0.9 eV too high."}, "notes": ["It is in a supercell of 78 atoms that repeats every 10.3 Å.", "In the compound the chemical potential of V is at most its element's, and wherever it is lower, the vacancy costs less by as much.", "Only the neutral defect was calculated, though in a crystal with a gap a charged one may cost less.", "The remaining notes are on the crystal's structure and ground state.", "In our tests on thirteen oxides of pentavalent V, the gap in r²SCAN was from 13% narrower than the measured one to 30% wider, and more often wider."], "values": {"formation_energy_with_its_atom_put_in_its_element_eV": 13.15, "the_same_with_no_atom_moved_eV": 17.32, "element_as": "bcc V (space group Im-3m)", "change_of_net_moment_muB": 1.0}, "structure": {"cell": {"a": 6.032, "b": 11.436, "c": 8.292}, "sites": [["Mg", "4a", 0, 0, 0], ["Mg", "8e", 0.25, 0.1357, 0.25], ["V", "8f", 0, 0.1203, 0.6197], ["O", "8f", 0, 0.0024, 0.2458], ["O", "8f", 0, 0.2482, 0.7262], ["O", "16g", 0.2285, 0.1176, 0.501]], "relaxed_in": "r²SCAN", "starting_structure": "a calculated one from the Materials Project"}, "ground_state": {"method": "r²SCAN", "program": "dft", "energy_above_hull_meV_per_atom": 0, "magnetic_order": "none"}, "notes_on_the_results": {"notes": ["Relaxing moves the nearest atoms: 4 O by between 1.15 Å inwards and 0.35 Å outwards. That counts only the distance from the site, and the whole move is up to 1.77 Å. The distances that shorten by 0.4 Å or more, to under 3.6 Å, are 2 O–O from 2.76 to 1.36 Å, 1 Mg–O from 4.53 to 3.05 Å, 1 Mg–O from 3.56 to 3.08 Å, 1 Mg–O from 4.60 to 3.39 Å, 1 O–O from 2.76 to 2.27 Å, 1 O–O from 4.27 to 3.09 Å and 2 more, which may include new bonds.", "The crystal's gap in r²SCAN is 3.72 eV, and the vacancy leaves 7.0 electrons in it, about 1.2 eV above the valence band (from 0.8 to 1.7 eV in this cell), and 1.0 empty states in it, about 2.5 eV above the valence band.", "A learned potential (PET-OMat) gave DFT its first guess. It also pushed the atoms around this vacancy to look for other minima, and the lowest that it reached in that way led DFT to the form that counts. Such a search can miss a still lower one. From the undistorted crystal, DFT reached the same energy. Six further starting structures for DFT had a new bond or two between the vacancy's anions. Those gave no clearly lower form. Also relaxed: the same site from a starting structure with bonded anions, 0.47 eV higher (its largest move is O's 1.73 Å, its shortest new contact is O–O at 1.43 Å and its highest filled level lies about 0.9 eV above the valence band); the same site from a starting structure with bonded anions, 1.63 eV higher (its largest move is O's 1.83 Å, its shortest new contact is O–O at 1.38 Å and its highest filled level lies about 2.4 eV above the valence band); the same site from a starting structure with bonded anions, 1.84 eV higher (its largest move is O's 1.97 Å, its shortest new contact is O–O at 1.44 Å and its highest filled level lies about 2.2 eV above the valence band); the same site from a starting structure with bonded anions, 2.43 eV higher.", "The remaining notes are on the crystal's structure and ground state.", "An estimate puts this formula's other structure higher. It rests on a stored DFT result in the DFT code's r²SCAN+rVV10, shifted by a fit to the scale of the DFT code's r²SCAN. Only the shift depends on a structure that a learned potential relaxed."]}, "run_times": {"this_property": ["The learned potential PET-OMat, relaxations of a supercell with a vacancy (77 atoms, 1 defect position): 81 s on 16 vCPUs (Intel Xeon).", "r²SCAN relaxation in a fixed cell, 17 runs (9 k-points): from 37 s (78 atoms, 5 steps) to 4.6 min (77 atoms, spin-polarised, 22 steps) on 16 vCPUs (AMD EPYC), summing to 31 min.", "r²SCAN single point, 18 runs: from 16 s (26 atoms, 72 k-points) to 1.9 min (77 atoms, 24 k-points, spin-polarised) on 16 vCPUs (AMD EPYC), summing to 16 min.", "r²SCAN single point (26 atoms, 3×3×3 k-mesh): 9 s on 4 vCPUs (AMD EPYC).", "Together these used 13 vCPU-hours.", "Its runs, timed or not, include those on the perfect crystal, but not any shared ones behind its element's energy."]}}